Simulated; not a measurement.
{"formula": "YZr2Rh3", "space_group": "P4/mmm", "property": "optical response and colour of a metal", "method": {"name": "r²SCAN", "program": "dft", "known_error": "In our tests on 21 metals, its reflectance near 633 nm missed the measured one by 4 percentage points in the median, but by 19 to 28 in copper, TiN and AuAl₂, and in an earlier test by 38 in VN."}, "notes": ["The spectrum is that of independent particles, without local fields or spin–orbit coupling. The free electrons' damping isn't calculated, but taken as 0.1 eV. The transitions between bands are smeared by 0.1 eV, and their lifetimes, which would smooth peaks and dips, are left out.", "A reflectance is a flat surface's at normal incidence, and the colour is that of its mirror reflection in daylight. They and ε are means over polarisations. The film is free-standing and has that mean ε, and the sunlight is AM1.5G. The sphere is far smaller than the wavelength, and a value for a range is a mean over photon energy. The dip is the lowest clear local minimum from 390 to 750 nm, and its place is only rough.", "The lowest plasmon is taken as the first energy at which ε₁ rises through zero with an ε₂ under 2, or under 5 if that zero is sharp. The strongest peak of energy loss can lie far higher. Over 8 eV ε₁ often grazes zero, so the plasmon can be many eV wide, and another zero could have counted. Its energy hasn't been tested against measurement."], "values": {"unscreened_plasma_energy_of_free_electrons_eV": 5.29, "least_unscreened_plasma_energy_over_polarisations_eV": 5.07, "polarisation_of_plasmon_and_onset": "none, as they are those of the mean ε", "lowest_plasmon_eV": 11.41, "interband_onset_eV": null, "reflectance_percent": {"450 nm": 37, "550 nm": 44, "633 nm": 48, "650 nm": 49}, "permittivity_at_633_nm": {"ε1": -0.73, "ε2": 13}, "dip_in_reflectance": {"wavelength_nm": 480, "reflectance_percent": 36}, "interband_ε2": {"0.5 eV": 50, "0.75 eV": 31, "1 eV": 25, "1.25 eV": 20, "1.5 eV": 18, "2 eV": 12, "3 eV": 12, "5 eV": 12}, "plasmonic_quality_−ε1/ε2_at_633_nm": 0.06, "colour_CIELAB": {"L*": 72, "a*": 2, "b*": 7, "C*": 8}, "sunlight_absorbed_by_an_opaque_piece_percent": 44, "daylight_through_a_10_nm_film_percent": 36, "width_of_hyperbolic_range_eV": 0.0, "absorption_of_a_small_sphere_in_water_um2_per_um3": {"400 to 700 nm": 16, "700 to 1350 nm": 7.0}, "mean_interband_ε2_from_800_to_2500_nm": 26}, "structure": {"cell": {"a": 3.284, "c": 10.339}, "sites": [["Y", "1a", 0, 0, 0], ["Zr", "2g", 0, 0, 0.3377], ["Rh", "1d", 0.5, 0.5, 0.5], ["Rh", "2h", 0.5, 0.5, 0.1947]], "relaxed_in": "r²SCAN", "starting_structure": "a calculated one from the Alexandria database"}, "ground_state": {"method": "r²SCAN", "program": "dft", "energy_above_hull_meV_per_atom": 29, "magnetic_order": "none"}, "notes_on_the_results": {"notes": ["The free electrons' plasma energy is 5.29 eV (5.4 across c and 5.1 along c). The mean ε₁ first rises through zero at 2.03 eV, but with an ε₂ of 13 that is too damped to count as a plasmon. The lowest zero that is sharp, or has little loss, is the plasmon at 11.41 eV.", "Up to 8 eV, the mean ε₂ of the transitions between bands has a local peak of 17 at 3.7 eV. It is already over 1 at 0.3 eV, the lowest energy that is looked at, so no onset is given. A clear window, in which it stays under 1 just above the plasmon, is looked for only where the plasmon lies under 5 eV.", "At 633 nm, by axis, ε is −1.2 + 12i across c and 0.16 + 15i along c.", "Between 0.5 and 5 eV, a small sphere of it in water absorbs with its most prominent peak at 2.42 eV, where its cross-section for each volume is 19 μm² per μm³ and ε is 0.58 + 11i for the polarisation that absorbs most. By 5 eV that cross-section has risen further, to 44. The sphere's plasmon needs ε₁ near −3.5 and a small ε₂.", "From 2.22 eV to 2.36 eV, ε₁ is negative for one polarisation and positive for another, and that is the widest of several such stretches. But to count as hyperbolic it has to be larger in size than ε₂ in both, and no such range is 0.05 eV wide. Within that stretch it comes nearest at 2.28 eV, where ε is 1.6 + 11i across c and −0.43 + 13i along c."]}, "run_times": {"this_property": ["r²SCAN single point with independent-particle optics (6 atoms, 588 k-points, 147-point k-mesh for the optics, 110 bands, k·p interpolation between the k-points): 52 s on 4 vCPUs (AMD EPYC)."]}}